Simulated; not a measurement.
{"formula": "TiFePtAl", "space_group": "F-43m", "property": "magnetocrystalline anisotropy and orbital moments", "method": {"name": "r²SCAN with spin–orbit coupling, in the projected form, by second variation, summed by tetrahedra", "program": "dft", "known_error": "On 20 ferromagnetic metals in our tests, given their measured structures and orders, it had the measured easy direction for 16 and the anisotropy constant within a factor of two for 10, but another order can reverse its sign. r²SCAN has no unique form for spins that can tilt. On 60 random magnets with small cells, in the DFT code but with smearing, older PAW data and coarser k-meshes, the spin–orbit part in its multicollinear form, which we trust less, differed from the projected form's by a median of 21%, and had the other sign for 6. In the projected form, second variation came within 10% of self-consistent runs for 56 of the 58 of those that had both."}, "notes": ["With so heavy an element, second variation can be a third off a self-consistent result.", "The anisotropy is for 0 K, and includes the dipolar energy. We haven't tested the orbital moments against measurements.", "The remaining notes are on the crystal's structure and ground state.", "r²SCAN can give a metal moments that are too large, or that the real one lacks, and can choose the wrong order."], "structure": {"cell": {"a": 6.058}, "sites": [["Ti", "4a", 0, 0, 0], ["Fe", "4c", 0.25, 0.25, 0.25], ["Pt", "4d", 0.75, 0.75, 0.75], ["Al", "4b", 0.5, 0.5, 0.5]], "relaxed_in": "r²SCAN", "starting_structure": "a calculated one from the Open Quantum Materials Database"}, "values": {"anisotropy_constant_MJ_per_m3": -3.3, "anisotropy_energy_meV_per_magnetic_atom": -1.1, "easy_plane_at_right_angles_to": "c", "direction_is_clear_of_the_k_point_error": true, "orbital_moments_μB": {"spins along c": {"Fe": 0.015, "Pt": 0.025}, "spins along a": {"Fe": 0.021, "Pt": 0.008}}}, "ground_state": {"method": "r²SCAN", "program": "dft", "energy_above_hull_meV_per_atom": 0, "magnetic_order": "antiferromagnetic"}, "notes_on_the_results": {"notes": ["In the calculated order, spins are opposed in 2/3 of the Fe–Fe pairs at 4.28 Å and in none at 6.06 Å. The real crystal's pattern can be another.", "Spin–orbit coupling is added to the collinear state by second variation. In r²SCAN the spin moments within atomic spheres are Fe ±1.96, Pt ±0.07 μB.", "The spins lie in the plane at right angles to c. Along c they cost 1.15 meV per magnetic atom more, so K = −3.30 MJ/m³, to within about 0.06 from the k-points and how they are summed. The order has less symmetry than the crystal, and this is for the domain whose spins are reversed by the shortest step along [011] and kept by that along [110].", "In meV per magnetic atom, the energy along a less that along c is made of −1.16 from spin–orbit coupling in second variation with smearing, +0.02 from removing the smearing and −0.01 from the dipolar fields between the atoms (without a sample's shape). Half the change in each element's spin–orbit energy is Ti +0.01, Fe −0.01, Pt −1.10, Al +0.00. That splits what two elements cause together equally between them, and would add up to the first part if second order were exact.", "Orbital moments are means over a site's atoms, projected on orthogonalised (Löwdin) atomic orbitals, in second variation, and positive where parallel to the atom's spin.", "The dipolar part is summed over the spin density of the run without spin–orbit coupling. It leaves out each atom's field on itself, taking an atom to be all the points that lie nearest to it.", "In its projected form, r²SCAN sees the spin density only along the direction that is being tested, so a tilt of the spins away from that direction has no exchange field.", "The finest k-mesh has 3,456 points. The directions' energies are summed on it by tetrahedra, which have no smearing but converge more slowly with the k-mesh. The density, the spin and orbital moments and the elements' shares have a Gaussian smearing of 0.1 eV. The PAW data and the cutoff, of 627 eV, are the defaults of the DFT code."]}, "run_times": {"this_property": ["r²SCAN single point (8 atoms, 432 k-points, spin-polarised): 32 s on 4 vCPUs (Intel Xeon).", "NumPy and SciPy, dipolar sum over the spin density: 4 s on 4 vCPUs (Intel Xeon).", "r²SCAN single point with force-theorem magnetic anisotropy, continued from the converged state (8 atoms, 432 k-points, 3,456-point k-mesh for the non-self-consistent bands, spin-polarised): 4.2 min on 4 vCPUs (Intel Xeon).", "Together these used 19 vCPU-minutes."]}}